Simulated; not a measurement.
{"material": "amorphous Si oxynitride with 45% N", "nominal_atomic_percent": {"N": 27.91, "O": 34.11, "Si": 37.98}, "how_its_cells_were_made": "The learned potential PET-MAD-S 1.6 cooled 6 melts of about 100 atoms (starting temperature 3900 to 4100 K) at 85 to 89 K/ps, with its pressure corrected to DFT's, to 45% of their starting temperature, and then to 300 K in a few ps. VASP, in r²SCAN+rVV10 without spin, then relaxed each glass's atoms and volume at 0 K. Springs kept the hot anions from pairing. So fast a quench leaves more disorder than a real glass has, and the composition may really crystallise or unmix.", "cells": 6, "density": {"method": "The volume that VASP's r²SCAN+rVV10 gave after the learned potential's quench.", "known_error": "It was 4% from the measured density (root mean square) in 45 oxide glasses and dense films.", "g_per_cm3": 2.64}, "thermal_conductivity": {"method": "Calculated by the harmonic theory of Allen and Feldman, in r²SCAN+rVV10 without spin, by our plane-wave PAW DFT code. That relaxed each cell's atoms again at its volume, to 0.003 eV/Å, and found its force constants by perturbation theory, at 500 eV and Γ. They were interpolated to 4×4×4 wavevectors, with the long-ranged forces of the Born charges. A mode's diffusivity sums its couplings to the others by the heat flux, and we gave that sum's delta function a Gaussian's standard deviation of 1.7 to 1.8 meV, which is four spacings of the lower half of the modes. The modes have Bose–Einstein statistics, and the structure is frozen at every temperature. Anharmonicity, the long free paths of sound waves, any electrons' heat and a film's interfaces are left out.", "known_error": "It usually reads low, and it failed its check on films. For about 55 bulk oxide glasses at room temperature, it gave a median 0.8 of the measured value, and 0.65 to 1.1 for eight in ten. About a quarter of those were measured as diffusivities, which we multiplied by our own heat capacities. For 19 oxide and nitride films the median was 0.8 too, but that range was 0.5 to 1.6, and it predicted the changes between one laboratory's films no better than assuming none. In–Zn and In–Ga–Zn oxides read 0.45 to 0.75, and no oxide of Hf or Zr could be checked. Other temperatures are nearly unchecked, and the cold values can be much lower still, as Si₃N₄'s was at 100 K.", "numerical_tests": "In tests on three to fourteen oxide cells each, other k-points, a higher cutoff or HSE06 moved the value at 300 K by under 2%. Twice the atoms moved Al₂O₃'s by 2%, and SiO₂'s by −1 ± 8%. VASP's force constants, with our own sum, agreed within 3% in two cells.", "cautions": ["Some of these results are doubtful; see the notes after them."], "at_300_k_w_per_m_k": 1.07, "its_standard_error_over_the_cells": 0.04, "by_cell_at_300_k_w_per_m_k": {"1": 0.982, "2": 1.04, "3": 1.2, "4": 0.924, "5": 1.09, "6": 1.17}, "thermal_diffusivity_at_300_k_mm2_per_s": 0.572, "by_temperature_w_per_m_k": {"100 K": 0.428, "150 K": 0.659, "200 K": 0.833, "250 K": 0.966, "300 K": 1.07, "400 K": 1.21, "500 K": 1.3, "600 K": 1.35}, "notes_on_the_results": {"cautions": ["In cells 2, 5 and 6, halving or doubling the Gaussian changes the value at 100 K by 10 to 11%."]}}, "minimum_thermal_conductivity": {"method": "Cahill and Pohl's formula, for comparison, with the speeds of sound from Voigt's averages of VASP's r²SCAN+rVV10 elastic constants. For those a learned potential proposed how the ions follow a strain.", "known_error": "For about 75 oxides and nitrides, the value at 300 K was a median 1.0 times the measured one, and 0.7 to 1.6 for eight in ten. Such cells' Young's moduli average about a fifth under the measured ones, so the speeds are probably a tenth low.", "longitudinal_and_transverse_speeds_km_per_s": [8.08, 4.73], "at_300_k_w_per_m_k": 1.4, "at_high_temperature_w_per_m_k": 1.8}, "thermodynamics": {"method": "Our harmonic sums over the same r²SCAN+rVV10 modes of our DFT code, at constant volume.", "known_error": "They weren't checked against measurements. They leave out anharmonicity, expansion, the glass transition and the configurational entropy.", "heat_capacity_j_per_g_k": {"100 K": 0.2, "150 K": 0.351, "200 K": 0.487, "250 K": 0.605, "300 K": 0.706, "400 K": 0.859, "500 K": 0.963, "600 K": 1.03}, "vibrational_entropy_at_300_k_j_per_k_and_mole_of_atoms": 11.5, "zero_point_energy_mev_per_atom": 108.0}, "vibrations": {"method": "Our sums over the same harmonic r²SCAN+rVV10 modes and Allen–Feldman diffusivities of our DFT code, with the cells pooled. A participation ratio is 1 where all atoms share a mode's energy equally.", "known_error": "They weren't checked against measurements. In four cells of various glasses, VASP's wavenumbers agreed within about 5 cm⁻¹ (root mean square). So small a cell describes the lowest band poorly, and overstates a localised mode's participation ratio.", "columns": ["per cent of the modes", "their mean diffusivity in mm²/s", "per cent of the conductivity at 300 K", "their mean participation ratio at Γ", "per cent of the infrared intensity at Γ, by the Born charges of every cell"], "by_wavenumber_per_cm": {"0 to 100": [2.3, 1.437, 9.9, 0.36, 0.0], "100 to 200": [9.2, 0.831, 22.5, 0.48, 0.3], "200 to 300": [12.0, 0.668, 21.9, 0.48, 1.1], "300 to 400": [13.3, 0.58, 18.9, 0.48, 3.6], "400 to 500": [11.5, 0.457, 11.2, 0.46, 6.6], "500 to 600": [7.2, 0.391, 5.1, 0.41, 4.6], "600 to 700": [6.8, 0.365, 3.6, 0.36, 4.9], "700 to 800": [8.6, 0.266, 2.6, 0.33, 9.4], "800 to 900": [8.2, 0.222, 1.6, 0.28, 18.9], "900 to 1000": [7.1, 0.215, 1.0, 0.19, 23.9], "1000 to 1100": [7.2, 0.26, 1.0, 0.21, 16.6], "1100 to 1200": [5.1, 0.266, 0.5, 0.15, 7.3], "1200 to 1300": [1.4, 0.144, 0.1, 0.06, 2.1], "1300 to 1400": [0.2, 0.074, 0.0, 0.02, 0.6]}}, "dielectric_response": {"method": "Perturbation theory in r²SCAN+rVV10 by our DFT code, on a shifted 2×2×2 mesh, with the ions' part from the harmonic modes at Γ. One soft mode can dominate that part in a cell, so these are medians over every cell.", "known_error": "These weren't themselves checked against measurements. In 356 oxide cells both constants were a median 2% above those of a method in VASP, whose static constant erred by about 25% against measured oxides. That one was 1.6 to 1.8 times too high for five of nine films with much La or Zr, and only 0.4 to 0.6 of the four highest measured constants, those of Nb₂O₅, SrTa₂O₆, LaLuO₃ and a bismuth borate.", "electronic_dielectric_constant": 3.03, "static_dielectric_constant": 5.9, "mean_born_charges_e": {"N": -2.16, "O": -1.79, "Si": 3.2}}, "run_times": ["r²SCAN+rVV10 relaxation, perturbation theory with a field and Allen–Feldman sums in our DFT code, 6 runs (100 atoms): 309 to 666 s each on 16 vCPUs (AMD EPYC, Intel Xeon)."]}